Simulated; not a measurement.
{"material": "amorphous Si₉₂P₈ oxide", "family": "silicate glasses and oxynitrides", "design": {"base": "Si", "second": "P", "second_percent": 8, "third": null, "third_percent": 0, "fourth": null, "fourth_percent": 0, "nitrogen": 0}, "nominal_atomic_percent": {"O": 67.11, "P": 2.63, "Si": 30.26}, "method": "The learned potential PET-MAD-S 1.6 cooled 6 melts of about 100 atoms (starting temperature 4200 to 4500 K) at 93 to 99 K/ps, with its pressure corrected to DFT's, to 45% of their starting temperature, and then to 300 K in a few ps. r²SCAN+rVV10 then relaxed each glass's atoms and volume at 0 K. Springs kept the hot anions from pairing. So fast a quench leaves more disorder than a real glass has, and the composition may really crystallise or unmix. VASP then calculated the cells in r²SCAN+rVV10 at one k-point, without spin. A cell counts as relaxed if no force is over 0.15 eV/Å. A learned potential proposes how the ions follow a strain or a field, and directions in which it slides are pinned. That can leave one cell's modulus a fifth too high. The moduli are Voigt's averages, an upper bound. Neighbours are counted within 1.32 times the cation's usual distance to its three nearest anions, and their means are over the cations. The mean bond length averages each kind of bond's median. The formation energy is from the elements' crystals and molecules, whose runs had their own cutoff and k-meshes, with no correction. The electrons' responses are plain r²SCAN's. The spectrum is of independent electrons on a finer mesh, with the empty bands raised by HSE06's shift. Tauc's line is fitted where α is 30,000 to 200,000 per cm, and no gap is given where it ends well below the cells' lowest transitions. The index is at 633 nm, from ε∞ in a finite field, with that spectrum's dispersion.", "check_against_measurements": {"summary": "Against measurements on dense films and bulk glasses of oxides and oxynitrides, this method's mean error, and its root-mean-square error in a change, were: density 1% low and 5% (45 cases); Young's modulus 18% low and 21% (29 cases); index 1% high and 3% (34 cases); dielectric constant κ 3% low and 37% (76 cases); Tauc gap 13% low and 23% (31 cases, and 1 with no value). Over amorphous materials of all sorts, they were 1% high and 2% for 50 bond lengths, and 1% high and 13% for 53 coordination numbers. No formation energy or thermal conductivity was compared.", "properties": {"density": {"bar": "met", "least_change_taken_as_resolved": "12%"}, "Young's modulus": {"bar": "missed, with an error in a change of 21% (23% among films), against a bar of 11% and 64% for predicting no change", "least_change_taken_as_resolved": "26%"}, "refractive index": {"bar": "missed, with an error in a change of 4.1% among films, against a bar of 3.5% and 19% for predicting no change", "least_change_taken_as_resolved": "7%"}, "dielectric constant κ": {"bar": "missed, with an error in a change of 37% (45% among films), against a bar of 15% and 90% for predicting no change", "least_change_taken_as_resolved": "57%"}, "Tauc gap": {"bar": "missed, with an error in a change of 23%, against a bar of 9% and 39% for predicting no change", "least_change_taken_as_resolved": "26%"}, "mean bond length": {"bar": "missed, with an error in a change of 2.7% among films, against a bar of 2% and 22% for predicting no change", "least_change_taken_as_resolved": "4%"}, "mean coordination number": {"bar": "missed, with an error in a change of 13% (15% among films), against a bar of 10% and 69% for predicting no change", "least_change_taken_as_resolved": "17%"}}}, "density_g_per_cm3": {"mean": 2.212, "standard_error": 0.029, "cells": 6}, "youngs_modulus_gpa": {"mean": 59.764, "standard_error": 3.142, "cells": 6}, "refractive_index": {"mean": 1.461, "standard_error": 0.01, "cells": 4}, "static_dielectric_constant": {"mean": 3.8, "standard_error": 0.12, "cells": 4}, "tauc_gap_ev": {"mean": 7.417, "standard_error": 0.547, "cells": 4}, "mean_coordination": {"mean": 3.985, "standard_error": 0.007, "cells": 6}, "mean_bond_length_angstrom": {"mean": 1.614, "standard_error": 0.002, "cells": 6}, "formation_energy_ev_per_atom": {"mean": -2.895, "standard_error": 0.011, "cells": 6}, "reuss_lower_bound_on_youngs_modulus_gpa": 51.446, "neighbours": {"O": {"P": {"number": 0.151, "median_distance_angstrom": 1.555}, "Si": {"number": 1.802, "median_distance_angstrom": 1.619}}, "P": {"O": {"number": 3.812, "median_distance_angstrom": 1.555}}, "Si": {"O": {"number": 4.0, "median_distance_angstrom": 1.619}}}, "spectrum": {"note": "Near and below the gap it includes the defect states that so fast a quench leaves.", "photon_energy_ev": [6.4, 6.9, 7.4, 7.9, 8.4, 8.9, 9.4, 9.9, 10.4], "epsilon_2": [0.003, 0.01, 0.024, 0.062, 0.134, 0.225, 0.366, 0.657, 0.965]}, "notes_on_the_results": {"remarks": ["HSE06's highest filled and lowest empty levels at Γ, which may be a defect's, lie 6.72, 6.08, 6.53, 4.77 eV apart in the cells. It puts the six levels on each side of the gap 1.15 eV further apart, on average, than r²SCAN does.", "Tauc's line is fitted to the cells' mean r²SCAN spectrum of independent electrons, raised by that much, where α is 30,000 to 200,000 cm⁻¹. α first reaches 10,000 cm⁻¹ at 7.55 eV and 100,000 cm⁻¹ at 9.45 eV.", "The cells' own indices are 1.440, 1.462, 1.486, 1.454, and those cells' mean density is 2.209 g/cm³."]}, "run_times": ["melt and quench on the learned potential PET-MAD-S 1.6 (with VASP's single points, to correct its pressure), 6 runs (100 to 101 atoms): 3,804 to 4,743 s each on 4 vCPUs (AMD EPYC, Intel Xeon).", "r²SCAN+rVV10 relaxation in VASP, 6 runs (100 to 101 atoms): 264 to 509 s each on 16 vCPUs (AMD EPYC, Intel Xeon).", "r²SCAN response to a field in VASP, 4 runs (100 to 101 atoms): 1,006 to 1,829 s each on 16 vCPUs (AMD EPYC, Intel Xeon).", "r²SCAN response to a field in VASP (again, by damped steps, as the Born charges had missed their sum rule), 3 runs (100 to 101 atoms): 1,670 to 2,924 s each on 16 vCPUs (AMD EPYC).", "r²SCAN+rVV10 force constants in VASP, 4 runs (100 to 101 atoms): 435 to 717 s each on 16 vCPUs (AMD EPYC, Intel Xeon).", "r²SCAN+rVV10 elastic constants in VASP, 6 runs (100 to 101 atoms): 817 to 1,440 s each on 16 vCPUs (AMD EPYC).", "HSE06 levels in VASP, 4 runs (100 to 101 atoms): 117 to 159 s each on 16 vCPUs (AMD EPYC).", "r²SCAN optical spectrum in VASP, 4 runs (100 to 101 atoms): 419 to 1,061 s each on 16 vCPUs (AMD EPYC, Intel Xeon)."]}